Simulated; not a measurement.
{"formula": "Mo5B2P", "space_group": "I4/mcm", "property": "pair of antisites", "of": {"defect": "B and Mo on each other's sites", "ends_as": "another defect, in which an exchanged atom lies far from the site that it was given", "charge": 0}, "method": {"name": "r²SCAN supercell, relaxed in a fixed cell", "program": "dft", "known_error": "It wasn't checked against measurement; in our tests larger cells changed it by up to 0.52 eV, and may change it by more where the two atoms aren't neighbours or leave their sites."}, "notes": ["Two nearby atoms of unlike elements, from among B and Mo, were exchanged in a supercell of 80 atoms that repeats every 11.0 Å, and all atoms were relaxed in the fixed cell.", "An element's sites are numbered in the order in which the structure lists them."], "values": {"energy_to_exchange_two_nearby_atoms_eV": 5.12}, "structure": {"cell": {"a": 5.972, "c": 11.091}, "sites": [["Mo", "4c", 0, 0, 0], ["Mo", "16l", 0.1664, 0.6664, 0.14], ["B", "8h", 0.3818, 0.8818, 0], ["P", "4a", 0, 0, 0.25]], "relaxed_in": "r²SCAN", "starting_structure": "a calculated one from the Materials Cloud three-dimensional crystals database, as copied in the data set Massive Atomic Diversity"}, "ground_state": {"method": "r²SCAN", "program": "dft", "energy_above_hull_meV_per_atom": 0, "magnetic_order": "none"}, "notes_on_the_results": {"notes": ["The cheapest pair that stays exchanged is B–Mo2 (2.32 Å), whose exchange takes 5.12 eV.", "The exchanged B ends 1.2 Å from the site that it was given, so the energy is that of what the swap turns into, and not of a plain pair of antisites. The distances that shorten by 0.4 Å or more, to under 3.6 Å, are 1 B–Mo from 3.15 to 2.12 Å, 1 B–Mo from 3.15 to 2.41 Å, 1 Mo–Mo from 3.76 to 3.15 Å, 1 Mo–Mo from 4.01 to 3.22 Å, 1 B–Mo from 3.15 to 2.60 Å, 1 B–P from 2.54 to 2.09 Å and 4 more, which may include new bonds. In all, 1 B and 1 Mo move by 0.9 to 1.2 Å.", "A learned potential (PET-OMat) finds that B–Mo2 (2.32 Å) goes back, so DFT started that pair from the undistorted crystal. Also relaxed: B–Mo1 (3.76 Å) from a pushed guess, 1.58 eV higher; B–Mo1 (3.76 Å) from its first guess, 1.93 eV higher; B–Mo2 (4.12 Å), 2.24 eV higher. Part of that comparison is only on the relaxation's coarser k-points. B–Mo2 (2.39 Å) and B–Mo1 (2.39 Å) don't count, since on relaxing one of the two atoms goes back to its own site. But the exchange of B–Mo2 (2.39 Å) then leaves another defect, with an atom of B 2.8 Å from the nearest B site. That takes only about 4.0 eV, on the relaxation's k-points and with no further check, so the crystal may disorder more easily than its swap suggests. Further pairs were relaxed only with that potential, which puts B–Mo2 (4.56 Å), B–Mo2 (4.52 Å) and B–Mo2 (4.01 Å) higher, though it can misrank them."]}, "run_times": {"this_property": ["The learned potential PET-OMat, relaxations of a supercell with an antisite pair, 2 runs (80 atoms): 41 s (3 defect positions) and 50 s (5 defect positions) on 16 vCPUs (AMD EPYC).", "r²SCAN relaxation in a fixed cell, 8 runs (80 atoms, 3×3×3 k-mesh): from 82 s (6 steps) to 4.7 min (15 steps) on 16 vCPUs, summing to 19 min.", "r²SCAN single point, 15 runs: from 59 s (16 atoms, 720 k-points) to 4.7 min (80 atoms, 144 k-points) on 16 vCPUs, summing to 39 min.", "r²SCAN single point (16 atoms, 135 k-points): 10 s on 4 vCPUs (AMD EPYC).", "Together these used 16 vCPU-hours.", "Its runs, timed or not, include those on the perfect crystal."]}}